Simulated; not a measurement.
{"formula": "VInSn4", "space_group": "P4/mcc", "property": "Bader charges", "method": {"name": "r²SCAN, with Bader's analysis of the density", "program": "our DFT code", "known_error": "In our tests on over 100 crystals, our DFT code's and VASP's mean charges of an element differed by 0.01 e in the median, and by about 0.3 e at most, in perchlorates, where our DFT code's match a calculation with all the electrons."}, "notes": ["A Bader charge is not an oxidation state: in a salt it's usually smaller, and in an alloy it also counts how the atoms share the space.", "Our own script averages the atoms' charges, and gives any maximum of the density on a bond between two like atoms of a non-metal or metalloid to those atoms.", "Electrons between the atoms, as in an electride, count as an atom's unless the density has a maximum there.", "The values leave out spin–orbit coupling.", "The remaining notes are on the crystal's structure and ground state.", "r²SCAN puts grey tin, the reference for Sn, about 0.1 eV per atom too far below white tin, the metal (against the real difference in Mehl et al., arXiv:2010.07168). So a metal's formation energy can be about 0.1 eV too high for each Sn atom, as our fit to measured intermetallics also finds, with a wide scatter. That changes its energy above the hull only where elemental Sn is a competing phase.", "r²SCAN can give a metal moments that are too large, or that the real one lacks, and can choose the wrong order."], "values": {"mean_charges_e": {"V": 0.58, "In": 0.12, "Sn": -0.18}, "mean_basin_volumes_Å3": {"V": 13.1, "In": 24.6, "Sn": 27.0}}, "structure": {"cell": {"a": 7.062, "c": 5.849}, "sites": [["V", "2a", 0, 0, 0.25], ["In", "2c", 0.5, 0.5, 0.25], ["Sn", "8m", 0.1137, 0.3232, 0]], "relaxed_in": "r²SCAN", "starting_structure": "a calculated one from the Alexandria database"}, "ground_state": {"method": "r²SCAN", "program": "our DFT code", "energy_above_hull_meV_per_atom": 114, "magnetic_order": "antiferromagnetic"}, "run_times": {"this_property": ["Our DFT code, r²SCAN single point with Bader charges (12 atoms, 300 k-points, spin-polarised): 90 s on 16 vCPUs (Intel Xeon)."]}}